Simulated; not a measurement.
{"formula": "La2PtCu4Ga3", "space_group": "P-4m2", "property": "Bader charges", "method": {"name": "r²SCAN, with Bader's analysis of the density", "program": "our DFT code", "known_error": "In our tests on over 100 crystals, our DFT code's and VASP's mean charges of an element differed by 0.01 e in the median, and by about 0.3 e at most, in perchlorates, where our DFT code's match a calculation with all the electrons."}, "notes": ["Sites are numbered by element in the order of the structure's list, and are given only where an element's atoms differ by 0.05 e or more.", "A Bader charge is not an oxidation state: in a salt it's usually smaller, and in an alloy it also counts how the atoms share the space.", "Our own script averages the atoms' charges, and gives any maximum of the density on a bond between two like atoms of a non-metal or metalloid to those atoms.", "Electrons between the atoms, as in an electride, count as an atom's unless the density has a maximum there.", "The values leave out spin–orbit coupling."], "structure": {"cell": {"a": 4.267, "c": 10.05}, "sites": [["La", "2g", 0, 0.5, 0.2455], ["Pt", "1a", 0, 0, 0], ["Cu", "1c", 0.5, 0.5, 0.5], ["Cu", "1d", 0, 0, 0.5], ["Cu", "2g", 0, 0.5, 0.8635], ["Ga", "1b", 0.5, 0.5, 0], ["Ga", "2g", 0, 0.5, 0.62]], "relaxed_in": "r²SCAN", "starting_structure": "a calculated one from the Alexandria database"}, "values": {"mean_charges_e": {"La": 1.57, "Pt": -1.06, "Cu": -0.38, "Ga": -0.19}, "charges_of_unlike_sites_e": {"Cu1": -0.42, "Cu2": -0.44, "Cu3": -0.33, "Ga1": -0.02, "Ga2": -0.27}, "mean_basin_volumes_Å3": {"La": 21.6, "Pt": 23.0, "Cu": 15.9, "Ga": 17.7}}, "ground_state": {"method": "r²SCAN", "program": "our DFT code", "energy_above_hull_meV_per_atom": 86, "magnetic_order": "none"}, "run_times": {"this_property": ["Our DFT code, r²SCAN single point with Bader charges (10 atoms, 486 k-points): 91 s on 4 vCPUs (Intel Xeon)."]}}